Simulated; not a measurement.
{"property": "XPS core-level shifts at a defect", "host": "monoclinic ZrO₂", "formula": "ZrO2", "space_group": "P2_1/c", "defect": "Sn on a site of Zr", "symbol": "Sn_Zr(0)", "charge": 0, "series": ["Core-level shifts of the host's atoms around a guest on a site of Zr in monoclinic ZrO₂"], "method": "Every value is calculated by DFT, and not measured, in the plane-wave PAW program VASP 6.6.1. The cell has 144 sites, on a lattice from r²SCAN in our DFT code, with one mean-value k-point, a cutoff of 410 eV and the PAW files O, Sn_d and Zr_sv. The start is the lowest state of this charge in an earlier search of many sites, shapes and spins, in r²SCAN and HSE06. Its relaxation is in the meta-GGA r²SCAN, as a closed shell. That state's bonds, charges and core levels are used to choose at most three atoms, within 5.5 Å of the defect. On that structure, r²SCAN, the screened hybrid HSE06 and the GGA PBEsol give each one's binding energy as the difference of two total energies (ΔSCF), without and with a whole core hole. Its electron leaves the cell, the valence electrons relax, and the atoms and the other core electrons are held. The hole has no spin, and there is no spin–orbit coupling. Such an energy holds a constant of the PAW file, so only its shift is given, from a reference in the same supercell. Our own code aligns each cell with the perfect one by its far atoms' core levels, and takes out the potential of a charged defect's images, as Kumagai and Oba's point charges (Phys. Rev. B 89, 195205) in the crystal's calculated static permittivity. Bader charges are from critic2, with the smooth valence density summed in the whole density's basins, so they can differ from all-electron ones. The warm-ups start from neutral atoms' density, which in a charged cell draws a harmless warning from VASP's mixer (BRMIX).", "definitions": "A positive shift is to a higher binding energy. It's that between two peaks of one sample, with one Fermi level, in the limit of few defects. A defect that moves the Fermi level also moves all the peaks together, which isn't counted. A charged defect's own potential is counted, with no screening by free carriers or by a nearby defect of the other sign. The initial-state part is from the Kohn–Sham core level in the ground state, and the screening part is the rest, which is negative where the electrons screen the hole better than at the reference. The final state is the one that an SCF with a closed shell reached, and there are no satellites, widths or intensities. Few atoms lie beside a dilute defect, so a shift doesn't show that its peak could be seen. A small v is a vacancy.", "lab_check": "This method missed its lab check, whose mark was a mean miss of 25%. On 36 shifts of a host's atom with one or two known bonds changed, r²SCAN's mean miss was 0.63 eV, or 56% of the measured shifts' mean size (59% in HSE06 and 52% in PBEsol). Of the 34 that were measured at 0.3 eV or more, it gave 33 the right sign and 1 almost no shift, but it gave the smaller shift of Si–H in silicon the wrong sign. All are lines of O, C, Si, Ge or As, so no metal's line was checked, and none was measured at a lone defect in a bulk crystal. They are of the same bond at a surface, at an interface or in a film, where its strain, screening and charge differ. Our shift was too large in 13 of the 14 where our defect was charged (mostly O–H), and too small in 15 of the 22 where it was neutral. On 6 shifts between two forms of a guest, mostly in heavily doped or implanted samples, r²SCAN's mean miss was 2.55 eV (89%), with every sign right. Most of that miss is from two shifts in SiO₂ between forms of opposite charge, which it made about 2.5 times too large.", "known_error": "In our tests in r²SCAN, a cell about twice as large moved 35 shifts at 16 charged defects by a mean 0.02 eV (1.5% of their mean size) and at most 0.08, and 12 shifts at 6 neutral ones by a mean 0.04 eV (6%) and at most 0.15, at a deep defect in silicon. A cutoff of 600 eV with harder PAW files for the light elements moved 20 shifts by a mean 0.01 eV (0.7%). Like atoms' core levels in the perfect cells differ by up to 0.04 eV, and mostly by under 0.01, so a shift of under 0.1 eV means little. Searching 47 defects again, with three times the random moves, found a state that was over 0.1 eV lower at 5 of their 154 stable charges (3%), all in oxides.", "notes": ["Sn's own line isn't given, as this defect is the reference for Sn's other forms in this crystal."], "lines": [{"line": "O 1s", "atom": "O4", "which": "the O whose bonds the defect changes most, or one of several such, which is on or near a site of its own, 2.1 Å from the nearest part of the defect", "neighbours_in_r²SCAN": "1 Sn at 2.10 Å and 3 Zr at 2.20 to 2.33 Å", "Bader_charge_in_r²SCAN_e": -1.33, "against": "the line of O on the same kind of site in the perfect crystal", "shift_eV": {"r²SCAN": 0.12, "HSE06": 0.11, "PBEsol": 0.1}, "shift_from_the_mean_line_of_all_its_sites_eV": {"r²SCAN": 0.34, "HSE06": 0.36, "PBEsol": 0.32}, "agreement_between_methods": "The three methods don't settle the sign, as at least one is within 0.1 eV of zero. They span 0.02 eV, or 18% of their mean size.", "parts_in_r²SCAN_eV": {"initial_state": 0.2, "screening": -0.08}, "alignment_and_images_included_in_r²SCAN_eV": 0.01, "reference_sites_in_r²SCAN": [{"is_this_atom's": true, "share": 0.5, "neighbours": "4 Zr at 2.15 to 2.27 Å", "Bader_charge_e": -1.36, "shift_from_the_mean_eV": 0.22}, {"share": 0.5, "neighbours": "3 Zr at 2.05 to 2.16 Å", "Bader_charge_e": -1.3, "shift_from_the_mean_eV": -0.22}]}, {"line": "O 1s", "atom": "O8", "which": "of the O at and around the defect, the one with the largest initial-state shift, which is on or near a site of its own, 2.4 Å from the nearest part of the defect", "neighbours_in_r²SCAN": "3 Zr at 2.12 to 2.23 Å and 1 Sn at 2.42 Å", "Bader_charge_in_r²SCAN_e": -1.34, "against": "the line of O on the same kind of site in the perfect crystal", "shift_eV": {"r²SCAN": -0.29, "HSE06": -0.32, "PBEsol": -0.29}, "shift_from_the_mean_line_of_all_its_sites_eV": {"r²SCAN": -0.07, "HSE06": -0.07, "PBEsol": -0.06}, "agreement_between_methods": "The three methods agree on the sign. They span 0.03 eV, or 10% of their mean size.", "parts_in_r²SCAN_eV": {"initial_state": -0.24, "screening": -0.05}, "alignment_and_images_included_in_r²SCAN_eV": 0.01, "reference_sites_in_r²SCAN": [{"is_this_atom's": true, "share": 0.5, "neighbours": "4 Zr at 2.15 to 2.27 Å", "Bader_charge_e": -1.36, "shift_from_the_mean_eV": 0.22}, {"share": 0.5, "neighbours": "3 Zr at 2.05 to 2.16 Å", "Bader_charge_e": -1.3, "shift_from_the_mean_eV": -0.22}]}], "structure_in_r²SCAN": {"shape": "One Sn lies on a 7-fold site of Zr, with 7 O at 2.04 to 2.42 Å.", "largest_force_eV_per_Å": 0.03, "triplet_above_the_closed_shell_at_this_structure_and_k_point_eV": 4.16, "nearest_and_most_shifted_atoms": {"columns": "atom, x, y and z (Å from the defect's middle), Bader charge (e), and initial-state shift (eV; O 1s and Zr 3d) from its own site in the perfect crystal, or for one of the defect's own atoms from its reference", "rows": ["Sn1 0.000 0.000 0.000 +2.56 –", "O2 -1.711 -1.078 -0.260 -1.29 +0.09", "O3 -1.132 1.516 0.790 -1.30 +0.08", "O4 0.686 -1.375 1.433 -1.33 +0.20", "O5 -0.754 0.715 -1.859 -1.30 +0.00", "O6 1.567 1.134 -0.893 -1.34 +0.06", "O7 1.101 -1.509 -1.166 -1.35 +0.11", "O8 1.212 1.145 1.752 -1.34 -0.24", "Zr9 -2.481 -0.395 -2.169 +2.66 -0.05", "Zr10 0.447 2.223 -2.569 +2.66 +0.00", "Zr11 2.269 -2.556 0.470 +2.66 +0.00", "Zr12 2.701 -0.391 -2.159 +2.66 +0.01", "Zr13 -0.385 2.206 2.694 +2.66 -0.10", "Zr14 2.257 2.648 0.486 +2.67 -0.03", "Zr15 1.839 -0.368 3.101 +2.66 -0.08", "O16 3.470 -1.075 -0.267 -1.30 +0.01"]}, "primitive_cell_Å": ["5.1534 0.0000 -0.0098", "0.0000 5.2249 0.0000", "-0.8617 0.0000 5.2606"], "supercell_matrix": [[-1, -2, -1], [1, -2, 1], [-2, 1, 1]], "nearest_image_Å": 12.5}, "run_times": ["r²SCAN relaxation in VASP, with core levels and a triplet's single point (144 atoms): 1,304 s on 16 vCPUs (AMD EPYC).", "r²SCAN relaxation of the perfect cell in VASP, with core levels and Bader charges (144 atoms): 405 s on 16 vCPUs (AMD EPYC).", "r²SCAN single point in VASP, and its Bader charges in critic2, 2 runs (144 atoms): 249 to 312 s each on 16 vCPUs (AMD EPYC).", "r²SCAN single points without a core hole and with each, in VASP, from a semilocal warm-up, 2 runs (144 atoms): 598 to 736 s each on 16 vCPUs (AMD EPYC).", "HSE06 single point without a core hole, in VASP, from a semilocal warm-up, 2 runs (144 atoms): 984 to 1,351 s each on 16 vCPUs (AMD EPYC).", "HSE06 single point with a core hole, in VASP, from a semilocal warm-up, 4 runs (144 atoms): 935 to 1,271 s each on 16 vCPUs (AMD EPYC).", "PBEsol single points without a core hole and with each, in VASP, from a semilocal warm-up, 2 runs (144 atoms): 523 to 528 s each on 16 vCPUs (AMD EPYC).", "PBEsol single point without a core hole, in VASP, from a semilocal warm-up (144 atoms): 140 s on 16 vCPUs (AMD EPYC)."]}